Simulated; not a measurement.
{"formula": "KOs2O6", "space_group": "Fd-3m", "property": "relaxed structure and ground state", "method": {"name": "rev-vdW-DF2", "program": "VASP 6.6.1", "in_general": "The crystal is relaxed with density functional theory in VASP, a plane-wave PAW code, using rev-vdW-DF2, a nonlocal van der Waals functional, with spin. DFT starts from a learned potential's guess (PET-MAD or PET-OMat) where that lies near the starting structure, and from the starting structure too where the guess goes far. A few collinear magnetic orders are tried wherever a moment survives, and the relaxation keeps the starting symmetry unless such an order lowers it. All this is at 0 K, for perfectly ordered crystals, without zero-point energy, spin–orbit coupling or a Hubbard U. VASP gives the energies, forces and stresses, and our own optimiser moves the atoms and the cell, with the stress corrected for the finite cutoff."}, "values": {"volume_Å3_per_atom": 14.48, "density_g_per_cm3": 6.57, "formation_energy_eV_per_atom": -1.311, "band_gap_eV": 0.0, "magnetic_order": "none"}, "structure": {"origin_choice": 2, "cell": {"a": 10.14}, "sites": [["K", "8a", 0.125, 0.125, 0.125], ["Os", "16d", 0.5, 0.5, 0.5], ["O", "48f", 0.4338, 0.125, 0.125]], "relaxed_in": "rev-vdW-DF2", "starting_structure": "a measured one from the Crystallography Open Database", "before_relaxation": {"space_group": "Fd-3m", "origin_choice": 2, "cell": {"a": 10.086}, "sites": [["K", "8a", 0.125, 0.125, 0.125], ["Os", "16d", 0.5, 0.5, 0.5], ["O", "48f", 0.436, 0.125, 0.125]]}}, "measured": ["Measured at an unlisted temperature: a = 10.086 Å (Journal of Solid State Chemistry 179, 336, 2006; COD 1529026). The relaxed volume is 1.6% larger. In the measured cell, the relaxed fractional coordinates put every atom within 0.03 Å of its measured place."], "notes_on_the_results": {"notes": ["Relaxed KOs₂O₆: space group Fd-3m, 18 atoms in the primitive cell, 14.48 Å³ per atom, 6.57 g/cm³", "Neighbours: K has 18 O (6 at 3.13 and 12 at 3.63 Å). Os has 6 O at 1.91 Å [OsO₆ octahedron]. O has 2 Os at 1.91 Å (139° apart) and 3 K (1 at 3.13 and 2 at 3.63 Å). The shortest Os–Os distance is 3.59 Å.", "Formation energy: −1.311 eV per atom, from bcc K (space group Im-3m), hcp Os (space group P6_3/mmc) and O₂ molecules.", "Magnetism: no moments. No lower state came from starting with parallel or opposed spins.", "Band gap (rev-vdW-DF2): none, so it is a metal. The density of states at the Fermi level, averaged over about 0.1 eV, is 0.33 per eV per atom."]}, "run_times": {"this_calculation": ["VASP, rev-vdW-DF2 single point, 7 runs: from 29 s (18 atoms, 4×4×4 k-mesh, light settings) to 5.2 min (36 atoms, 32 k-points, spin-polarised, light settings) on 32 vCPUs, summing to 16 min.", "The learned potential PET-OMat, finite-difference Hessian to precondition DFT's relaxation (18 atoms): 11 s on 4 vCPUs (AMD EPYC).", "VASP, rev-vdW-DF2 relaxation (18 atoms, 5×5×5 k-mesh, 3 steps): 2.5 min on 32 vCPUs (AMD EPYC).", "VASP, rev-vdW-DF2 single point with band energies (18 atoms, 6×6×6 k-mesh, bands at 32 k-points): 1.8 min on 32 vCPUs (AMD EPYC).", "Together these used 11 vCPU-hours."]}}